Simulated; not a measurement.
{"formula": "LaPt2Zn9", "space_group": "I4_1/amd", "property": "optical response and colour of a metal", "method": {"name": "r²SCAN", "program": "dft", "known_error": "In our tests on 21 metals, its reflectance near 633 nm missed the measured one by 4 percentage points in the median, but by 19 to 28 in copper, TiN and AuAl₂, and in an earlier test by 38 in VN."}, "notes": ["The spectrum is that of independent particles, without local fields or spin–orbit coupling. The free electrons' damping isn't calculated, but taken as 0.1 eV. The transitions between bands are smeared by 0.1 eV, and their lifetimes, which would smooth peaks and dips, are left out.", "A reflectance is a flat surface's at normal incidence, and the colour is that of its mirror reflection in daylight. They and ε are means over polarisations. The film is free-standing and has that mean ε, and the sunlight is AM1.5G. The sphere is far smaller than the wavelength, and a value for a range is a mean over photon energy.", "r²SCAN misplaces the f levels of La, so the transitions from or to them are unreliable.", "The lowest plasmon is taken as the first energy at which ε₁ rises through zero with an ε₂ under 2, or under 5 if that zero is sharp. The strongest peak of energy loss can lie far higher. Over 8 eV ε₁ often grazes zero, so the plasmon can be many eV wide, and another zero could have counted. Its energy hasn't been tested against measurement."], "structure": {"origin_choice": 2, "cell": {"a": 10.577, "c": 6.888}, "sites": [["La", "4a", 0, 0.75, 0.125], ["Pt", "8d", 0, 0, 0.5], ["Zn", "4b", 0, 0.25, 0.375], ["Zn", "32i", 0.1228, 0.0423, 0.1811]], "relaxed_in": "r²SCAN", "starting_structure": "a calculated one from the Alexandria database"}, "values": {"unscreened_plasma_energy_of_free_electrons_eV": 3.12, "least_unscreened_plasma_energy_over_polarisations_eV": 3.01, "polarisation_of_plasmon_and_onset": "none, as they are those of the mean ε", "lowest_plasmon_eV": 12.78, "interband_onset_eV": null, "reflectance_percent": {"450 nm": 56, "550 nm": 64, "633 nm": 64, "650 nm": 64}, "permittivity_at_633_nm": {"ε1": -8.9, "ε2": 23}, "interband_ε2": {"0.5 eV": 109, "0.75 eV": 66, "1 eV": 46, "1.25 eV": 40, "1.5 eV": 34, "2 eV": 22, "3 eV": 12, "5 eV": 6.4}, "plasmonic_quality_−ε1/ε2_at_633_nm": 0.39, "colour_CIELAB": {"L*": 83, "a*": -1, "b*": 7, "C*": 7}, "sunlight_absorbed_by_an_opaque_piece_percent": 34, "daylight_through_a_10_nm_film_percent": 23, "width_of_hyperbolic_range_eV": 0.0, "absorption_of_a_small_sphere_in_water_um2_per_um3": {"400 to 700 nm": 17, "700 to 1350 nm": 3.9}, "mean_interband_ε2_from_800_to_2500_nm": 54}, "ground_state": {"method": "r²SCAN", "program": "dft", "energy_above_hull_meV_per_atom": 0, "magnetic_order": "none"}, "notes_on_the_results": {"notes": ["The free electrons' plasma energy is 3.12 eV (3.2 across c and 3.0 along c). With the transitions between bands, the lowest plasmon lies at 12.78 eV, where the mean ε₁ rises through zero and ε₂, with the free electrons' part, is 1.2.", "The mean ε₂ of the transitions between bands is already over 1 at 0.3 eV, the lowest energy that is looked at, so no onset is given. A clear window, in which it stays under 1 just above the plasmon, is looked for only where the plasmon lies under 5 eV.", "At 633 nm, depending on the polarisation, it reflects 61% across c and 68% along c, a contrast of 7 points.", "The absorption of a small sphere of it in water has no strong, clear peak between 0.5 and 5 eV, but rises to 84 μm² per μm³ by 5 eV. The sphere's plasmon needs ε₁ near −3.5 and a small ε₂.", "From 0.87 eV to 1.18 eV, ε₁ is negative for one polarisation and positive for another. But to count as hyperbolic it has to be larger in size than ε₂ in both, and no such range is 0.05 eV wide. Within that stretch it comes nearest at 1.00 eV, where ε is −22 + 47i across c and 10 + 47i along c."]}, "run_times": {"this_property": ["r²SCAN single point with independent-particle optics (24 atoms, 160 k-points, 80-point k-mesh for the optics, 315 bands, k·p interpolation between the k-points): 2.5 min on 4 vCPUs (Intel Xeon)."]}}